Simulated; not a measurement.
{"formula": "Sc6AsP3", "space_group": "P2_1/m", "property": "orbital make-up of the electronic states", "method": {"name": "r²SCAN, with Löwdin's projections of the states", "program": "our DFT code", "known_error": "In our tests on 61 crystals, our DFT code and VASP agreed within 0.05 eV on a centre and 1 point on a share nine times in ten, but another choice of orbitals often changes a share by 10 to 60% of itself, and typically moves a centre by 0.1 eV, or by 0.3 for an early metal's d and 0.7 for a metal's p."}, "notes": ["Our DFT code projects the states on free atoms' orbitals, made orthogonal by Löwdin's method, and our own script averages over energy, so counts and shares are approximate.", "A shell's centre is the mean energy of the middle 80% of its filled states, over all its element's atoms, and its marks are the means around their 10% and 90% points. Its count includes its share of the bonds, so a formally empty shell has one too.", "Energies are from the Fermi level, and states are counted down to −17 eV. A shell may have gaps between its marks, so its centre is a mean and needn't be a level. Weight in a distant band can pull a mark far out, and the centre too.", "Densities of states are of both spins, and are converged to about 5%, except beside narrow peaks and in dips. Those at the Fermi level are averaged over about 0.1 eV, so beside a steep edge they take in its tail.", "The rest of the states lies in shells that aren't named, such as most elements' outer s, or in no orbital, as between the atoms. Most metals' empty p shells aren't projected on, so their neighbours' counts and shares take in part of that weight.", "The d shell of Sc is wide enough to take in part of the neighbours' states, so its weight in the filled states and at the Fermi level can be too high."], "values": {"filled_shells": {"Sc 3d": {"electrons_per_atom": 1.9, "centre_eV": -2.11, "lower_mark_eV": null, "upper_mark_eV": -0.2}, "As 4s": {"electrons_per_atom": 1.6, "centre_eV": -11.27, "lower_mark_eV": -11.8, "upper_mark_eV": -10.3}, "As 4p": {"electrons_per_atom": 4.1, "centre_eV": -3.22, "lower_mark_eV": -4.8, "upper_mark_eV": -2.2}, "P 3p": {"electrons_per_atom": 4.1, "centre_eV": -3.53, "lower_mark_eV": -4.8, "upper_mark_eV": -2.5}}, "states_at_the_fermi_level_per_eV_per_atom": 0.6, "mean_states_per_eV_per_atom_in_ranges_from_the_fermi_level": {"−1.5 to 0 eV": 0.4, "−0.3 to 0 eV": 0.76, "0 to 0.3 eV": 0.54, "0 to 1.5 eV": 0.73}, "shares_at_the_fermi_level_percent": {"Sc 3d": 86, "P 3p": 2, "As 4p": 1, "the rest": 11}, "states_at_the_fermi_level_per_eV_per_atom_of_its_element": {"Sc 3d": 0.87, "As 4s": 0.005, "As 4p": 0.037, "P 3p": 0.046}}, "structure": {"cell": {"a": 10.475, "b": 3.829, "c": 10.683, "beta": 110.26}, "sites": [["Sc", "2e", 0.0525, 0.25, 0.4232], ["Sc", "2e", 0.1219, 0.25, 0.9813], ["Sc", "2e", 0.4019, 0.25, 0.5566], ["Sc", "2e", 0.5753, 0.25, 0.8996], ["Sc", "2e", 0.766, 0.25, 0.2303], ["Sc", "2e", 0.7876, 0.25, 0.7251], ["As", "2e", 0.4117, 0.25, 0.2946], ["P", "2e", 0.0173, 0.25, 0.175], ["P", "2e", 0.3414, 0.25, 0.9234], ["P", "2e", 0.7864, 0.25, 0.4795]], "relaxed_in": "r²SCAN", "starting_structure": "a calculated one from the Alexandria database"}, "ground_state": {"method": "r²SCAN", "program": "our DFT code", "energy_above_hull_meV_per_atom": 84, "magnetic_order": "none"}, "notes_on_the_results": {"notes": ["Part of Sc 3d lies far down, among the s bands, which pull its lower mark down to −6.5 eV, so that isn't given as a value.", "Within 1.5 eV of the Fermi level the density of states, per eV and atom and averaged over about 0.1 eV, is highest (1.11) at the upper end of that range. Unaveraged, it is under 0.002, as in a gap or a very light band, from about −1.62 to −1.07 eV."]}, "run_times": {"this_property": ["Our DFT code, r²SCAN single point with density of states (20 atoms, 144 k-points, 833-point k-mesh for the density of states): 1.9 min on 16 vCPUs (Intel Xeon)."]}}